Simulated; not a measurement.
{"reaction": "Ta(O)Me3 → Ta(O)Me2 + Me", "what": "Loss of Me from trimethyloxotantalum as a radical, in the gas", "ligands": {"Me": "methyl"}, "about": "Each species is calculated as one uncharged molecule in vacuum, in its lowest form found, whatever its form in a real solid, liquid or vapour. Molecules are chosen to fill series, and some have never been made.", "series": ["Loss of Me from M(O)Me3 as a radical, in the gas", "Loss of X from Ta(O)X3 as a radical, in the gas", "Loss of Me from TaMe3Z (Z doubly bound) as a radical, in the gas"], "method": {"program": "The DFT code, in Gaussian basis sets, with all electrons and scalar relativity (X2C).", "structures": "Shapes, conformers and spins were searched with the learned potential OrbMol-v2. The lowest few of each spin were then relaxed in PBE0-D3(BJ), which also gave the harmonic vibrations. That used x2c-TZVPPall on C and H, and the energies' basis on other atoms.", "energies": "Single points on those structures, each with a search for lower electronic states, in x2c-TZVPPall (quadruple zeta from K on) with added diffuse functions, and with no counterpoise correction. Open shells are unrestricted, and so is a singlet where that lowers it. Each species has the spin that is lowest in ωB97M-V, which is the main method. ωB97M(2) is a double hybrid. Its second-order term can fail badly for a partly filled d shell, above all in the first row.", "CCSD(T)": "On restricted Hartree–Fock orbitals, in x2c-TZVPPall, plus MP2's change on going to x2c-QZVPPall with added diffuse functions. Hf to Hg instead have cc-pwCVTZ-PP and cc-pwCVQZ-PP, with core potentials. The valence is correlated, with any shells just under it, and the rest is frozen. It isn't extrapolated to a complete basis.", "thermal_terms": "An ideal gas at 1 bar, of rigid rotors with PBE0-D3(BJ)'s unscaled harmonic vibrations. The entropy of modes under about 100 cm⁻¹ is damped by Grimme's formula. Only one conformer counts, so entropies and free energies of floppy molecules are rough. All the methods share these terms, and the spin–orbit shift.", "charges_and_bond_orders": "Intrinsic charges and spin populations come from the DFT code's own form of intrinsic atomic orbitals, and bond orders are Wiberg–Mayer indices in similar orbitals.", "spin_orbit_coupling": "Its shift is that of self-consistent two-component PBE0, in a triple-zeta basis with spin–orbit core potentials on heavy atoms. A light degenerate radical has its first-order lowering instead, and a free F, Cl or Br atom has its hydride's shift plus that lowering (an atom's from the DFT code's built-in PBE atom)."}, "check_against_measurements": "On 30 measured transition metals' bond enthalpies (nearly all to F, Cl or methyl, and none of them to Zr or Hf), ωB97M-V is off by a mean of 18 kJ/mol (4.8%), and passes the marks that were set beforehand. Its changes between like molecules are 23% off, and 47 of the 49 clear ones have the right sign. The other methods' mean errors are PBE0-D3(BJ) 3.7%, r²SCAN-D4 6.2%, ωB97M(2) 5.3%, CCSD(T) 3.8% on 25. CCSD(T)'s leaves out 1 case with a free Cu atom or opposed spins, withheld by a rule made after this check showed that such values can be far off.", "check_of_the_search": "Of 139 random reactions that were searched again, with 2.5 times the effort and other random starts, 0 of 263 species and 2 of 32 saddles came out over 4 kJ/mol lower. The largest fall in a barrier was 41 kJ/mol (13%). The reaction enthalpies moved by a mean of 0.1 kJ/mol (0.04%). That leaves out 1 whose repeat hadn't ended.", "products_less_reactants": {"enthalpy_at_298_K_kJ_per_mol": {"ωB97M-V": 341.2, "PBE0-D3(BJ)": 332.5, "r²SCAN-D4": 321.9, "ωB97M(2)": 342.2, "CCSD(T)": 336.3}, "agreement": "The 5 values agree on its sign. They span 20 kJ/mol, or 6% of ωB97M-V's.", "its_parts_kJ_per_mol": {"ωB97M-V electronic energy": 352.8, "spin–orbit shift": -0.6, "PBE0-D3(BJ) zero-point energy": -13.9, "heating to 298 K": 3.0}, "PBE0-D3(BJ)_entropy_at_298_K_J_per_mol_K": 154, "ωB97M-V_Gibbs_energy_at_1_bar_kJ_per_mol": {"298 K": 295, "500 K": 262, "700 K": 228}, "D3(BJ)_dispersion's_part_of_PBE0's_value_kJ_per_mol": 7.6}, "the_broken_bond_in_PBE0-D3(BJ)": {"ligand": "Me", "distances_Å": {"Ta–C": 2.144}, "bond_order": 0.89, "relaxed_force_constant_N_per_m": 227, "ligand's_intrinsic_charge_e": -0.35, "ligand's_Bader_charge_e": -0.49, "electronic_energy_to_part_the_unrelaxed_fragments_kJ_per_mol": 387, "their_relaxation_afterwards_kJ_per_mol": {"the rest": -7, "the ligand": -37}}, "ceilings_on_the_rate": {"method": "A rough ceiling, as no path was searched: the equilibrium constant, times the rate at which the two products would rejoin if every collision of hard spheres 5 Å across did so, and at most kT/h. A barrier to rejoining, a change of spin or the need to line up makes the real rate lower, perhaps by powers of ten. It's the forward rate alone, in the high-pressure limit, so a small molecule at a reactor's pressure can be far slower, and a surface far faster. The rates aren't checked against measurements, and an error of 10 kJ/mol changes one 8-fold at 300 °C. The methods share their entropies, whose error can be tenfold too, and isn't in the spread.", "200 °C": {"log10_of_the_rate_per_s": {"ωB97M-V": -19.4, "PBE0-D3(BJ)": -18.4, "r²SCAN-D4": -17.2, "ωB97M(2)": -19.5, "CCSD(T)": -18.8}, "spread_across_methods_in_powers_of_ten": 2.2, "in_ωB97M-V": {"set_by": "the products' parting", "ΔH_kJ_per_mol": 341, "log10_of_the_prefactor_of_exp(−ΔH/RT)_per_s": 18.2}}, "300 °C": {"log10_of_the_rate_per_s": {"ωB97M-V": -12.8, "PBE0-D3(BJ)": -12.0, "r²SCAN-D4": -11.0, "ωB97M(2)": -12.9, "CCSD(T)": -12.3}, "spread_across_methods_in_powers_of_ten": 1.8, "in_ωB97M-V": {"set_by": "the products' parting", "ΔH_kJ_per_mol": 340, "log10_of_the_prefactor_of_exp(−ΔH/RT)_per_s": 18.2}}, "400 °C": {"log10_of_the_rate_per_s": {"ωB97M-V": -8.1, "PBE0-D3(BJ)": -7.5, "r²SCAN-D4": -6.6, "ωB97M(2)": -8.2, "CCSD(T)": -7.7}, "spread_across_methods_in_powers_of_ten": 1.6, "in_ωB97M-V": {"set_by": "the products' parting", "ΔH_kJ_per_mol": 339, "log10_of_the_prefactor_of_exp(−ΔH/RT)_per_s": 18.2}}}, "species": [{"species": "Ta(O)Me3", "name": "trimethyloxotantalum", "formula": "C3H9OTa", "spin": "singlet", "starts_relaxed": {"by the learned potential": 16, "by DFT, until clearly higher": 1}, "in_PBE0-D3(BJ)": {"bonds_to_the_centre": [{"ligand": "O", "count": 1, "distances_Å": {"Ta–O": 1.705}, "bond_order": 2.07, "relaxed_force_constant_N_per_m": 876, "ligand's_intrinsic_charge_e": -0.56}, {"ligand": "Me", "count": 3, "distances_Å": {"Ta–C": 2.144}, "bond_order": 0.89, "relaxed_force_constant_N_per_m": 227, "ligand's_intrinsic_charge_e": -0.35}], "angles_degrees": {"C–Ta–C": [112], "C–Ta–O": [107]}, "centre's_charge_e": {"intrinsic": 1.61, "Bader": 2.46}, "dipole_moment_D": 3.15, "highest_filled_level_eV": -8.15, "orbital_gap_eV": 6.88, "zero_point_energy_kJ_per_mol": 278.9, "entropy_at_298_K_J_per_mol_K": 405, "strongest_harmonic_infrared_bands_[cm⁻¹,km/mol]": [[566, 113], [606, 37], [1023, 160], [1196, 67], [1414, 37]], "atoms_Å": "Ta 0.000 0.000 0.000; O 0.914 1.104 -0.924; C -1.465 1.145 1.066; H -0.993 1.877 1.730; H -2.101 0.492 1.676; H -2.110 1.705 0.381; C -0.902 -1.371 -1.380; H -1.511 -2.113 -0.850; H -0.145 -1.906 -1.963; H -1.547 -0.850 -2.095; C 1.367 -0.983 1.327; H 0.839 -1.704 1.963; H 2.140 -1.523 0.770; H 1.881 -0.267 1.976"}}, {"species": "Ta(O)Me2", "name": "dimethyloxotantalum", "formula": "C2H6OTa", "spin": "doublet", "⟨S²⟩_in_ωB97M-V": 0.752, "starts_relaxed": {"by the learned potential": 16, "by DFT, until clearly higher": 1}, "in_PBE0-D3(BJ)": {"bonds_to_the_centre": [{"ligand": "O", "count": 1, "distances_Å": {"Ta–O": 1.701}, "bond_order": 2.11, "relaxed_force_constant_N_per_m": 883, "ligand's_intrinsic_charge_e": -0.56}, {"ligand": "Me", "count": 2, "distances_Å": {"Ta–C": 2.134}, "bond_order": 0.9, "relaxed_force_constant_N_per_m": 216, "ligand's_intrinsic_charge_e": -0.35}], "angles_degrees": {"C–Ta–C": [118], "C–Ta–O": [109]}, "centre's_charge_e": {"intrinsic": 1.27, "Bader": 1.98}, "centre's_intrinsic_spin_population": 1.05, "dipole_moment_D": 3.38, "highest_filled_level_eV": -5.76, "orbital_gap_eV": 3.7, "zero_point_energy_kJ_per_mol": 186.7, "entropy_at_298_K_J_per_mol_K": 365, "strongest_harmonic_infrared_bands_[cm⁻¹,km/mol]": [[374, 18], [495, 22], [604, 35], [1024, 156], [1185, 44]], "atoms_Å": "Ta 0.000 0.000 0.000; O 1.322 0.463 -0.966; C -1.131 1.732 0.522; H -0.876 1.910 1.583; H -2.211 1.559 0.477; H -0.894 2.642 -0.029; C -1.018 -1.626 -0.933; H -2.108 -1.537 -0.862; H -0.726 -2.507 -0.331; H -0.746 -1.831 -1.968"}}, {"species": "Me", "name": "methyl radical", "formula": "CH3", "smiles": "[CH3]", "spin": "doublet", "⟨S²⟩_in_ωB97M-V": 0.753}], "run_times": ["search over shapes, conformers and spins, with the learned potential OrbMol-v2, 3 runs (4 to 14 atoms): 14 to 48 s each on 4 vCPUs (AMD EPYC).", "PBE0-D3(BJ) relaxations and vibrations, in the DFT code (14 atoms): 156 s on 8 vCPUs (AMD EPYC).", "single points in four functionals, with PBE0's charges and bond orders, in the DFT code (14 atoms): 111 s on 8 vCPUs (AMD EPYC).", "PBE0-D3(BJ) relaxations and vibrations, in the DFT code, 2 runs (4 to 10 atoms): 14 to 554 s each on 4 vCPUs (AMD EPYC, Intel Xeon).", "single points in four functionals, with PBE0's charges and bond orders, in the DFT code, 2 runs (4 to 10 atoms): 15 to 195 s each on 4 vCPUs (AMD EPYC).", "PBE0 single points without and with spin–orbit coupling, in the DFT code, 3 runs (4 to 14 atoms): 3 to 46 s each on 4 vCPUs (AMD EPYC).", "CCSD(T) in a triple-zeta basis, and MP2 in a quadruple-zeta one, in the DFT code, 2 runs (10 to 14 atoms): 111 to 208 s each on 16 vCPUs (AMD EPYC).", "CCSD(T) in a triple-zeta basis, and MP2 in a quadruple-zeta one, in the DFT code (4 atoms): 4 s on 4 vCPUs (AMD EPYC).", "PBE0-D3(BJ) single points of the two unrelaxed fragments, in the DFT code (10 atoms): 17 s on 4 vCPUs (AMD EPYC)."]}